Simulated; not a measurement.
{"formula": "Ni14IrPt", "space_group": "Amm2", "property": "Bader charges", "method": {"name": "r²SCAN, with Bader's analysis of the density", "program": "our DFT code", "known_error": "In our tests on over 100 crystals, our DFT code's and VASP's mean charges of an element differed by 0.01 e in the median, and by about 0.3 e at most, in perchlorates, where our DFT code's match a calculation with all the electrons."}, "notes": ["Sites are numbered by element in the order of the structure's list, and are given only where an element's atoms differ by 0.05 e or more.", "A Bader charge is not an oxidation state: in a salt it's usually smaller, and in an alloy it also counts how the atoms share the space.", "Our own script averages the atoms' charges, and gives any maximum of the density on a bond between two like atoms of a non-metal or metalloid to those atoms.", "Electrons between the atoms, as in an electride, count as an atom's unless the density has a maximum there.", "The values leave out spin–orbit coupling.", "The remaining notes are on the crystal's structure and ground state.", "r²SCAN can give a metal moments that are too large, or that the real one lacks, and can choose the wrong order."], "values": {"mean_charges_e": {"Ni": 0.07, "Ir": -0.43, "Pt": -0.59}, "charges_of_unlike_sites_e": {"Ni1": -0.04, "Ni2": -0.04, "Ni3": 0.13, "Ni4": 0.08, "Ni5": -0.01, "Ni6": 0.16, "Ni7": 0.1}, "mean_basin_volumes_Å3": {"Ni": 10.6, "Ir": 15.4, "Pt": 15.6}}, "structure": {"cell": {"a": 8.174, "b": 5.098, "c": 8.643}, "sites": [["Ni", "2a", 0, 0, -0.0004], ["Ni", "2a", 0, 0, 0.5], ["Ni", "4c", 0.2427, 0, 0.1663], ["Ni", "4c", 0.2453, 0, 0.6674], ["Ni", "4d", 0, 0.2492, 0.75], ["Ni", "4e", 0.5, 0.2494, 0.5874], ["Ni", "8f", 0.242, 0.2477, 0.9199], ["Ir", "2b", 0.5, 0, 0.8387], ["Pt", "2b", 0.5, 0, 0.3384]], "relaxed_in": "r²SCAN", "starting_structure": "a calculated one from the Alexandria database"}, "ground_state": {"method": "r²SCAN", "program": "our DFT code", "energy_above_hull_meV_per_atom": 43, "magnetic_order": "ferromagnetic"}, "run_times": {"this_property": ["Our DFT code, r²SCAN single point with Bader charges (16 atoms, 1,200 k-points, spin-polarised): 11 min on 16 vCPUs (Intel Xeon)."]}}